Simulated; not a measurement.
{"formula": "Sc3Mo3Ru10B4", "space_group": "Amm2", "property": "relaxed structure and formation energy", "method": {"name": "r²SCAN", "program": "dft", "known_error": "On alloys and other crystals with few anions or none in our tests, it missed measured formation enthalpies by 0.05 eV per atom and volumes by 1.5% on average. Its competing phases and elements may have used any of our builds. Put on one zero, their energies agreed within 0.13 meV per atom in nine of ten, but about one magnetic run in fifty ended in another state."}, "notes": ["A learned potential took the relaxation's first steps, and DFT finished it. No distortion of lower symmetry was looked for, except any that an order of spins or orbitals brings, so the crystal may be unstable against one.", "The hull is built from a list of measured and predicted phases of these elements, in the same method. Most of those were relaxed by a learned potential and then loosely by DFT, which in a few left the potential's cell as it was.", "In our tests the cohesive energies of 22 transition metals missed by 0.4 eV per atom on average, and a compound carries its elements' errors in proportion.", "The states at the Fermi level are averaged over about 0.1 eV.", "A label such as Sc1 counts that element's sites, in the structure's order.", "Our list of phases has no other structure of this formula, so none was compared."], "structure": {"cell": {"a": 3.007, "b": 13.211, "c": 13.275}, "sites": [["Sc", "2a", 0, 0, 0], ["Sc", "4d", 0, 0.1744, 0.3236], ["Mo", "2a", 0, 0, 0.6486], ["Mo", "4d", 0, 0.2464, 0.0736], ["Ru", "2b", 0.5, 0, 0.327], ["Ru", "2b", 0.5, 0, 0.8183], ["Ru", "4e", 0.5, 0.1037, 0.5089], ["Ru", "4e", 0.5, 0.1075, 0.1482], ["Ru", "4e", 0.5, 0.1721, 0.7138], ["Ru", "4e", 0.5, 0.1781, 0.9299], ["B", "2a", 0, 0, 0.2054], ["B", "2a", 0, 0, 0.446], ["B", "4d", 0, 0.1223, 0.8243]], "relaxed_in": "r²SCAN", "before_relaxation": {"source": "a guess, made by putting other elements into another crystal's structure, and relaxing or resizing it with learned potentials", "space_group": "Amm2", "cell": {"a": 3, "b": 13.255, "c": 13.299}, "sites": [["Sc", "2a", 0, 0, 0], ["Sc", "4d", 0, 0.1741, 0.3236], ["Mo", "2a", 0, 0, 0.6498], ["Mo", "4d", 0, 0.2465, 0.0732], ["Ru", "2b", 0.5, 0, 0.3276], ["Ru", "2b", 0.5, 0, 0.8183], ["Ru", "4e", 0.5, 0.1032, 0.5097], ["Ru", "4e", 0.5, 0.1068, 0.1482], ["Ru", "4e", 0.5, 0.1719, 0.7141], ["Ru", "4e", 0.5, 0.1773, 0.929], ["B", "2a", 0, 0, 0.2048], ["B", "2a", 0, 0, 0.4479], ["B", "4d", 0, 0.1217, 0.8237]]}}, "values": {"formation_energy_eV_per_atom": -0.482, "energy_above_hull_meV_per_atom": 0, "cohesive_energy_eV_per_atom": 6.32, "band_gap_eV": 0.0, "states_at_fermi_level_per_eV_per_atom": 0.3, "unenhanced_sommerfeld_coefficient_mJ_per_K2_per_mol_of_atoms": 0.71, "density_g_per_cm3": 9.3, "volume_Å3_per_atom": 13.19, "magnetic_order": "none", "dimensions_of_bonding": 3, "is_polar": true, "nearest_neighbours_Å": {"Ru–B": 2.18, "Mo–Ru": 2.57, "Mo–B": 2.69, "Sc–B": 2.69}, "neighbours": {"Sc1": "3 B (1 at 2.73 and 2 at 2.84 Å), 10 Ru (2 at 2.84, 4 at 2.85 and 4 at 2.94 Å), 2 Sc at 3.01 Å and 2 Mo at 3.40 Å", "Sc2": "3 B (1 at 2.69, 1 at 2.79 and 1 at 2.82 Å), 10 Ru at 2.75 to 3.03 Å, 2 Sc at 3.01 Å and 2 Mo at 3.45 and 3.48 Å", "Mo1": "3 B (1 at 2.69 and 2 at 2.84 Å), 10 Ru (2 at 2.71, 4 at 2.75 and 4 at 2.86 Å) and 2 Mo at 3.01 Å", "Mo2": "8 Ru at 2.57 to 2.63 Å, 2 Mo at 3.01 Å and 3 Sc (1 at 3.40, 1 at 3.45 and 1 at 3.48 Å)", "Ru1": "4 B (2 at 2.18 and 2 at 2.21 Å), 4 Sc at 2.75 Å and 6 Ru (2 at 2.77, 2 at 2.78 and 2 at 3.01 Å)", "Ru2": "4 B at 2.21 Å, 6 Ru (2 at 2.66, 2 at 2.78 and 2 at 3.01 Å), 2 Mo at 2.71 Å and 2 Sc at 2.84 Å", "Ru3 and Ru5": "2 B at 2.20 Å (86° apart), 4 Mo at 2.62 to 2.86 Å, 6 Ru at 2.66 to 3.07 Å and 2 Sc at 2.92 to 3.03 Å", "Ru4 and Ru6": "2 B at 2.18 to 2.20 Å (86 to 87° apart), 2 Mo at 2.57 to 2.59 Å, 6 Ru at 2.77 to 3.07 Å and 4 Sc at 2.84 to 2.94 Å", "B1": "6 Ru (4 at 2.20 and 2 at 2.21 Å) and 3 Sc (1 at 2.73 and 2 at 2.79 Å)", "B2 and B3": "6 Ru at 2.18 to 2.21 Å, 1 Mo at 2.69 to 2.84 Å and 2 Sc at 2.69 to 2.84 Å"}, "lowest_mixture_of_other_formulas": [{"formula": "Sc2MoRu5B2", "space_group": "P4/mbm", "share_of_atoms": 0.694, "formation_energy_eV_per_atom": -0.549, "structure_is_from": "Alexandria"}, {"formula": "MoRu3", "space_group": "P6_3/mmc", "share_of_atoms": 0.167, "formation_energy_eV_per_atom": -0.05, "structure_is_from": "the Materials Project"}, {"formula": "MoB", "space_group": "I4_1/amd", "share_of_atoms": 0.078, "formation_energy_eV_per_atom": -0.525, "structure_is_from": "the Materials Project"}, {"formula": "Sc2Ru5B4", "space_group": "Pbam", "share_of_atoms": 0.061, "formation_energy_eV_per_atom": -0.683, "structure_is_from": "the Materials Project"}], "energy_above_that_mixture_meV_per_atom": -9}, "notes_on_the_results": {"notes": ["The formation energy is relative to hcp Sc (ferromagnetic in r²SCAN, unlike the real metal; the moments lower that metal by about 40 meV per Sc atom), bcc Mo, hcp Ru and α-rhombohedral B.", "The relaxed crystal is itself among the listed phases, one built by analogy with a form of Sc₃Nb₃Ru₁₀B₄.", "No lower state came from starting with parallel or opposed spins."]}, "run_times": {"relaxation_and_ground_state": ["The learned potential PET-MAD, first guess at the structure, which DFT may not use (20 atoms): 15 s on 4 vCPUs (AMD EPYC).", "r²SCAN single point, 4 runs (20 atoms): from 21 s (128 k-points, light settings) to 41 s (32 k-points, spin-polarised) on 4 vCPUs (AMD EPYC), summing to 2.1 min.", "r²SCAN single point, 9 runs: from 19 s (20 atoms, 126 k-points, spin-polarised, light settings) to 40 s (40 atoms, 81 k-points, spin-polarised, light settings) on 16 vCPUs, summing to 4.3 min.", "r²SCAN relaxation (20 atoms, 144 k-points, 5 steps): 21 s on 16 vCPUs (AMD EPYC).", "r²SCAN single point with band energies (20 atoms, 162 k-points, bands at 166 k-points): 30 s on 16 vCPUs (AMD EPYC).", "Together these used 92 vCPU-minutes."]}}